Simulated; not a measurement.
{"formula": "PrFe4As12", "space_group": "Im-3", "property": "electric field gradients and quadrupole couplings", "method": {"name": "r²SCAN", "program": "our DFT code", "known_error": "In our tests on 74 crystals, none a known magnet or with a U, 83 quadrupole couplings lay typically 10% from the measured ones, but small ones can be far off, and in four salts with nearly degenerate d orbitals Fe's Mössbauer splittings were mostly 1.6 to 3 times too large."}, "notes": ["The gradients are for atoms at rest. Vzz is the tensor's principal value of largest size. A coupling is the size of eQVzz/h, for the isotope's tabulated quadrupole moment Q (Stone, IAEA, INDC(NDS)-0833, 2021).", "The gradients are those of the magnetic state, whose order, uneven filling of the orbitals or slight distortion can give a site a gradient or an asymmetry that the structure's symmetry forbids. Where it makes a site's atoms differ, the largest is given. An NQR line leaves out the hyperfine field of that order, which would split it.", "In our tests on five metals of lanthanides with 4f in the core, each relaxed in both codes, our DFT code's and VASP's gradients at atoms other than the lanthanide and Pt differed by up to a quarter, and small ones and their asymmetries by more.", "Any hyperfine field from the 4f moments of Pr is left out.", "The remaining notes are on the crystal's structure and ground state.", "Pr is calculated as trivalent, with its 4f electrons held in the core, so their moment and levels are left out. Its PAW file is pslibrary's, regenerated with an added f projector that was set by agreement with VASP."], "caution": "Some of these results are doubtful; see the notes after them.", "values": {"sites": {"Pr": {"Vzz_1e21_V_per_m2": 0.0}, "Fe": {"Vzz_1e21_V_per_m2": 2.89, "asymmetry": 0.0}, "As": {"Vzz_1e21_V_per_m2": -15.2, "asymmetry": 0.39, "Vzz_axis": "along ⟨100⟩", "isotope": "75As", "quadrupole_coupling_size_MHz": 114, "highest_NQR_line_MHz": 58.4}}}, "structure": {"cell": {"a": 8.305}, "sites": [["Pr", "2a", 0, 0, 0], ["Fe", "8c", 0.25, 0.25, 0.25], ["As", "24g", 0, 0.155, 0.344]], "relaxed_in": "r²SCAN", "starting_structure": "a calculated one from the Materials Project"}, "ground_state": {"method": "r²SCAN", "program": "our DFT code", "energy_above_hull_meV_per_atom": 0, "magnetic_order_without_4f_moments": "ferromagnetic", "kind_of_order_is_decided_in_this_method": false}, "notes_on_the_results": {"notes": ["By Löwdin's projections, As's p orbital along the axis of Vzz holds 1.27 electrons, and the two across it 1.07 each on average. These counts move charge from anions to cations, so they compare only between sites with like neighbours, and to about 0.03 electron. In our tests such counts followed large changes of a gradient, but not always those of about 10%.", "At Fe, a coarser mesh of k-points may change the gradient by up to a quarter, or by 0.04 × 10²¹ V/m² where it is small.", "The remaining notes are on the crystal's structure and ground state.", "The magnetic order is undecided, since the lowest states are too close to rank with confidence. DFT often gives a metal weak moments, outside its 4f shells, that the real one lacks, so this one's may not be real. In the real crystal, ordered 4f spins can induce such weak moments, and set their order."]}, "run_times": {"this_property": ["Our DFT code, r²SCAN single point with electric field gradients, 2 runs (17 atoms, spin-polarised): 19 s (7×7×7 k-mesh) and 38 s (9×9×9 k-mesh) on 16 vCPUs (AMD EPYC).", "Our DFT code, r²SCAN single point (17 atoms, 432 k-points, spin-polarised): 43 s on 16 vCPUs (AMD EPYC).", "Together these used 27 vCPU-minutes."]}}